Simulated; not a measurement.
{"formula": "C18H17FO2S", "space_group": "P-1", "property": "band gap", "method": {"name": "HSE06, without phonons or spin–orbit coupling, but for the values that name the coupling", "program": "dft", "known_error": "In our tests on crystals of molecules or rare-gas atoms, HSE06's gap was 2 to 4.6 eV narrower than our G₀W₀'s and 3.8 narrower than one measured band gap, though 0.3 above one edge of absorption."}, "notes": ["Coordinates of k are in the reciprocal axes of the conventional cell."], "structure": {"cell": {"a": 8.114, "b": 9.013, "c": 10.839, "alpha": 93.39, "beta": 106.18, "gamma": 104.96}, "sites": [["C", "2i", 0.0221, 0.1149, 0.1445], ["C", "2i", 0.0029, 0.9997, 0.7771], ["C", "2i", 0.1165, 0.8269, 0.9194], ["C", "2i", 0.1712, 0.0518, 0.7623], ["C", "2i", 0.2645, 0.3104, 0.4435], ["C", "2i", 0.2444, 0.581, 0.6003], ["C", "2i", 0.2747, 0.3783, 0.1537], ["C", "2i", 0.2696, 0.4617, 0.3919], ["C", "2i", 0.2753, 0.4348, 0.9196], ["C", "2i", 0.2669, 0.5924, 0.4678], ["C", "2i", 0.2811, 0.4786, 0.2663], ["C", "2i", 0.2879, 0.4684, 0.0575], ["C", "2i", 0.2873, 0.7386, 0.4232], ["C", "2i", 0.2835, 0.8831, 0.9022], ["C", "2i", 0.3002, 0.6247, 0.226], ["C", "2i", 0.2899, 0.877, 0.5084], ["C", "2i", 0.3073, 0.7564, 0.3009], ["C", "2i", 0.3129, 0.9972, 0.8234], ["H", "2i", 0.1053, 0.9556, 0.2726], ["H", "2i", 0.0942, 0.7379, 0.9807], ["H", "2i", 0.1301, 0.2486, 0.4452], ["H", "2i", 0.1387, 0.4189, 0.8564], ["H", "2i", 0.1591, 0.8647, 0.5232], ["H", "2i", 0.1366, 0.6284, 0.6102], ["H", "2i", 0.2122, 0.4619, 0.6205], ["H", "2i", 0.3075, 0.2348, 0.3848], ["H", "2i", 0.3121, 0.3295, 0.9019], ["H", "2i", 0.3261, 0.868, 0.2661], ["H", "2i", 0.3251, 0.9833, 0.4665], ["H", "2i", 0.3536, 0.3286, 0.5426], ["H", "2i", 0.363, 0.5312, 0.8912], ["H", "2i", 0.366, 0.6492, 0.676], ["H", "2i", 0.3925, 0.8378, 0.9501], ["H", "2i", 0.3864, 0.8904, 0.6044], ["H", "2i", 0.442, 0.0398, 0.8082], ["O", "2i", 0.3067, 0.6186, 0.1001], ["O", "2i", 0.3623, 0.1176, 0.2153], ["S", "2i", 0.2357, 0.1775, 0.1161], ["F", "2i", 0.1974, 0.1609, 0.6841]], "relaxed_in": "r²SCAN+rVV10", "starting_structure": "a measured one from the Crystallography Open Database"}, "values": {"band_gap_eV": 4.31, "gap_type": "direct", "valence_top_at": "zone-boundary point k = (−0.5, 0.5, 0.5)", "conduction_bottom_at": "zone-boundary point k = (−0.5, 0.5, 0.5)", "least_direct_gap_eV": 4.31, "band_gap_with_spin_orbit_eV": 4.31}, "ground_state": {"method": "r²SCAN+rVV10", "program": "dft", "energy_above_hull_meV_per_atom": 199, "band_gap_eV": 3.56, "magnetic_order": "none"}, "notes_on_the_results": {"notes": ["The valence bands are as high at a point near k = (0.27, −0.49, 0.38), to within 0.01 eV.", "Spin–orbit coupling doesn't change the gap in r²SCAN on this structure, and so is taken not to change HSE06's.", "The remaining notes are on the crystal's structure and ground state.", "Its volume ends 6% smaller than in the measured structure from which it began. The calculation leaves out thermal and zero-point expansion."]}, "run_times": {"this_property": ["HSE06 single point with band energies (78 atoms, 12 k-points, bands at 7 k-points): 34 s on 32 vCPUs (AMD EPYC).", "r²SCAN single point, 2 runs (78 atoms): 11 s (18 k-points) and 20 s (60 k-points) on 16 vCPUs.", "r²SCAN single point with band energies, 2 runs (78 atoms, 18 k-points): 25 s (bands at 70 k-points) and 25 s (bands at 48 k-points) on 16 vCPUs (AMD EPYC).", "r²SCAN+SOC single point with band energies (78 atoms, 18 k-points, with a search for the band edges over many further k-points): 33 s on 16 vCPUs (AMD EPYC).", "Together these used 49 vCPU-minutes.", "Of these, the runs added for a study of the band edges with spin–orbit coupling (methods run: r²SCAN, r²SCAN+SOC) used 30 vCPU-minutes.", "A calculation may also rest on runs that weren't added for it."]}}